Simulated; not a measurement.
{"what": "The least recoil energy that knocks Cl off a surface, as in sputtering and in the ion step of plasma atomic layer etching", "surface": "bare Cu(111), then modified (added Cl: 4 in the cell, or 6.1 per nm²)", "kick": "It's given to the Cl atom, along the outward normal.", "series": "Other records change the material, its ending, the modifier, its coverage, the kicked atoms or the angle.", "method": "Born–Oppenheimer molecular dynamics in plane-wave PAW DFT, with r²SCAN in VASP, a cutoff of 400 eV and no dipole correction. It has a shifted 2×2 mesh, Gaussian smearing of 0.2 eV, whose free energy it follows, and the PAW files Cl and Cu.", "search": "The kicked atoms are given one common velocity, and the rest start still, at 0 K. Velocity Verlet moves them on VASP's forces, with no thermostat and a time step that keeps each move under about 0.1 Å. As bonds stretch, the electrons are solved again from spin-polarised starts, and a lower state is taken. A trial near the threshold then goes back to about where that state became the lower. The energy that it still gains is added to the outward motion of the kicked atoms and their ligands. A trial ends once the leading atom has turned back, or has come clear, with whatever it carries, by 2.5 Å more than the covalent radii's sum and at least 4 Å, or by 0.8 Å less once it's over the whole slab and pulled by under 0.2 eV/Å. One that does neither in 1.6 ps or 700 steps, or that nears the slab's next image, counts as not leaving. One that is clear counts as leaving if it has energy to spare. That is its kinetic energy along the normal, less the binding that remains and the numerical drift of the total energy, of which a hot molecule, or one with atoms that weren't kicked, is charged only its rise's share. The binding comes from the slab and the fragment calculated apart, each neutral and as it stands. Kicks are tried until one that takes it off and one that doesn't lie within 6%. That assumes that a stronger kick never does less, which can fail where the atom runs into others or can take them with it. Where that seemed likely, a weaker kick was tried too.", "limits": "This is one site and one direction, and counts only the first flight. What leaves is taken to be neutral, and the electrons stay in their lowest state that was found. Their total spin is free to change, which a real flight may be too quick for, and would then cost more. There are no vibrations, which would spread the threshold, and no spin–orbit coupling, which would lower it for a heavy open-shell atom. It isn't the ion energy at which sputtering begins, since an ion passes on only part of its energy, and that has to be turned outwards.", "check_against_measurements": "Three thresholds in r²SCAN were checked against electron-beam damage. A threshold's largest part is the energy to free an atom, which was checked by 24 elements' cohesive energies, without zero-point or spin–orbit terms. In r²SCAN those are a mean of 0.36 eV (6%) off, and the differences between elements 0.51 eV (25%), of which 94% have the right sign. The three thresholds meet the marks that were set beforehand, but those differences miss theirs, of 20%, so a comparison between elemental solids is rough. Its bonds to other elements weren't checked.", "slab": "Cu₆₀Cl₄, over 66 Å². The slab was cut from the bulk crystal, with 5 atomic layers. The lowest 2 are held at the bulk's places. The modified layer is the lowest, in r²SCAN+rVV10 in our DFT code, of those that learned potentials proposed after 9,316 trial structures. A plasma leaves a layer that is less ordered, and often thicker. Its lattice is r²SCAN+rVV10's, from our DFT code. Its free atoms were relaxed in r²SCAN in VASP, to a largest force of 0.04 eV/Å.", "threshold_in_r²SCAN": {"eV": 3.65, "between_eV": [3.613, 3.812], "found": "where the spare energy vanishes, by interpolation", "the_Cl_leaves_just_above_it_as": "Cl", "ratio_to_the_frozen_removal_energy": 1.05}, "the_kicked_atoms": {"about": "In r²SCAN, before the kick. Bonds are judged by distance, up to 1.25 times the covalent radii's sum, but none is counted between a compound's cations, and only one for an H on a non-metal. Bader's charges scatter by about 0.1 e between like atoms.", "kicked_mass_Da": 35.5, "depth_of_the_Cl_under_the_highest_atom_Å": 0.0, "bonds_to_the_rest_Å": {"Cl–Cu": [2.37, 2.37, 2.37]}, "Bader_charges_e": {"the_kicked_Cl": -0.51, "mean_of_the_atoms_that_hold_it": {"Cu": 0.15}}}, "frozen_removal_energy": {"about": "The energy to take the kicked atoms far away with every atom frozen, theirs and the slab's, as single points on the r²SCAN structure. The slab and the free atoms are each neutral, and each the lowest that a few starting spins led to. The other methods start from r²SCAN's electronic states, and only rVV10 has long-range dispersion. Nothing relaxes, so it's more than a desorption energy.", "eV": {"r²SCAN": 3.48, "r²SCAN+rVV10": 3.68, "PBEsol": 3.69, "RPBE": 2.88}, "the_methods": "agree that it costs energy", "spread_eV": 0.81, "spread_%_of_r²SCAN's": 23.4, "moments_in_r²SCAN_μB": {"free Cl": 1, "the slab that is left": 0.0}}, "trials_in_r²SCAN": [{"kick_eV": 3.613, "outcome": "Cl comes clear, but would fall back", "after_fs": 121, "steps_calculated": 36, "highest_rise_Å": 2.92, "kinetic_energy_along_the_normal_eV": 0.33, "binding_that_remains_eV": 0.41, "spare_eV": -0.03, "gained_by_changes_of_spin_state_eV": 0.03, "drift_of_the_total_energy_%_of_the_kick": -1.4}, {"kick_eV": 3.812, "outcome": "Cl leaves", "after_fs": 89, "steps_calculated": 30, "highest_rise_Å": 2.61, "kinetic_energy_along_the_normal_eV": 0.64, "binding_that_remains_eV": 0.52, "spare_eV": 0.16, "gained_by_changes_of_spin_state_eV": 0.03, "drift_of_the_total_energy_%_of_the_kick": -1.1}, {"kick_eV": 5.173, "outcome": "Cl leaves", "after_fs": 73, "steps_calculated": 33, "highest_rise_Å": 2.93, "kinetic_energy_along_the_normal_eV": 1.86, "binding_that_remains_eV": 0.38, "spare_eV": 1.56, "drift_of_the_total_energy_%_of_the_kick": -1.5}], "the_slowest_flight_that_left": {"about": "In r²SCAN, after the kick of 3.812 eV. The rise, the kinetic energy and the pull are along the normal, for the centre of mass of the kicked atoms with any ligands that hung on them, less any that have broken away. Their moment is that within the PAW spheres, which hold only part of it.", "columns": ["fs", "rise_Å", "kinetic_energy_eV", "the_cell's_potential_energy_eV", "pull_back_eV_per_Å", "moment_μB"], "rows": [[13.27, 0.58, 3.1, 0.7, 1.83, 0.0], [24.9, 1.03, 2.28, 1.48, 1.78, 0.0], [41.75, 1.55, 1.45, 2.25, 1.33, 0.0], [63.04, 2.08, 0.91, 2.79, 0.76, 0.0], [84.55, 2.52, 0.67, 3.02, 0.54, 0.35]], "hardest_pull_eV_per_Å": 1.9, "at_a_rise_of_Å": 0.76, "as_Cl_comes_clear": {"angle_from_the_normal_deg": 1, "kinetic_energy_of_its_sideways_motion_eV": 0.0, "kinetic_energy_of_the_slab_eV": 0.08, "largest_move_of_an_atom_of_the_slab_Å": 0.15}}, "least_energy_of_a_particle_that_could_give_the_kick": {"about": "By the kinematics of one elastic head-on collision, from the r²SCAN threshold. They hold only for one direct hit from behind the atom, as by an electron that has crossed a thin foil, and aren't thresholds for a plasma's ions.", "an_ion_eV": {"He": 10.0, "Ne": 3.94, "Ar": 3.66, "Kr": 4.36, "Xe": 5.44}, "an_electron_keV": 55.8}, "tests_of_the_method": {"The frozen removal energy in r²SCAN on a shifted 4×4 mesh": {"eV": 3.44, "difference_eV": -0.04, "difference_%": -1.0}, "The whole search in r²SCAN with half the time step": {"eV": 3.64, "difference_eV": 0.0, "difference_%": -0.1, "between_eV": [3.541, 3.736]}}, "structure": {"about": "In Å, with atoms counted from 0.", "cell": [[8.721, 0.0, 0.0], [-4.36, 7.553, 0.0], [0.0, 0.0, 24.0]], "symbols": ["Cu", "Cu", "Cu", "Cu", "Cu", "Cu", "Cu", "Cu", "Cu", "Cu", "Cu", "Cu", "Cu", "Cu", "Cu", "Cu", "Cu", "Cu", "Cu", "Cu", "Cu", "Cu", "Cu", "Cu", "Cu", "Cu", "Cu", "Cu", "Cu", "Cu", "Cu", "Cu", "Cu", "Cu", "Cu", "Cu", "Cu", "Cu", "Cu", "Cu", "Cu", "Cu", "Cu", "Cu", "Cu", "Cu", "Cu", "Cu", "Cu", "Cu", "Cu", "Cu", "Cu", "Cu", "Cu", "Cu", "Cu", "Cu", "Cu", "Cu", "Cl", "Cl", "Cl", "Cl"], "positions": [[-1.454, 2.518, 2.0], [-1.454, 5.035, 2.0], [-3.634, 6.294, 2.0], [0.727, 1.259, 2.0], [0.727, 3.776, 2.0], [2.907, 0.0, 2.0], [2.907, 2.518, 2.0], [2.907, 5.035, 2.0], [0.727, 6.294, 2.0], [5.087, 1.259, 2.0], [5.087, 3.776, 2.0], [7.267, 0.0, 2.0], [-0.727, 1.259, 4.056], [-0.727, 3.776, 4.056], [-2.907, 5.035, 4.056], [1.454, 0.0, 4.056], [1.454, 2.518, 4.056], [-0.727, 6.294, 4.056], [3.634, 1.259, 4.056], [3.634, 3.776, 4.056], [1.454, 5.035, 4.056], [5.814, 0.0, 4.056], [5.814, 2.518, 4.056], [3.634, 6.294, 4.056], [-0.001, -0.002, 6.127], [-0.002, 2.515, 6.101], [-2.181, 3.774, 6.127], [-2.183, 6.291, 6.101], [2.179, 1.255, 6.101], [-0.001, 5.032, 6.101], [4.359, -0.002, 6.127], [4.358, 2.515, 6.101], [2.179, 3.774, 6.127], [2.178, 6.291, 6.101], [6.539, 1.255, 6.101], [4.359, 5.032, 6.101], [-3.632, 6.277, 8.178], [0.73, 1.264, 8.18], [-1.452, 2.501, 8.178], [-1.451, 5.04, 8.18], [2.892, -0.007, 8.178], [0.711, 3.769, 8.178], [0.728, 6.277, 8.178], [5.09, 1.264, 8.18], [2.908, 2.501, 8.178], [2.91, 5.04, 8.18], [7.252, -0.007, 8.178], [5.072, 3.769, 8.178], [-2.918, 5.044, 10.209], [1.466, -0.005, 10.209], [-0.738, 1.268, 10.209], [-0.714, 3.772, 10.209], [-0.738, 6.275, 10.209], [1.442, 2.499, 10.209], [1.443, 5.044, 10.209], [5.827, -0.004, 10.209], [3.623, 1.268, 10.209], [3.647, 3.772, 10.209], [3.623, 6.275, 10.209], [5.803, 2.499, 10.209], [2.174, 3.766, 12.068], [4.354, -0.01, 12.068], [8.714, -0.01, 12.068], [6.534, 3.766, 12.068]], "held_atoms": [0, 1, 2, 3, 4, 5, 6, 7, 8, 9, 10, 11, 12, 13, 14, 15, 16, 17, 18, 19, 20, 21, 22, 23], "kicked_atoms": [60], "direction_of_the_kick": [0, 0, 1], "moves_of_over_0.2_Å_by_the_end_of_the_trial_at_3.812_eV": {"Cl 60": [0.0, -0.01, 2.61]}}, "run_times": ["r²SCAN relaxation in VASP (64 atoms): 2,756 s on 32 vCPUs (AMD EPYC).", "single point in VASP (r²SCAN), 9 runs (63 to 64 atoms): 260 to 2,067 s each on 32 vCPUs (AMD EPYC, Intel Xeon).", "single points of a free atom or molecule in VASP, in several spin states (r²SCAN) (1 atoms): 31 s on 16 vCPUs (AMD EPYC).", "a leg of a r²SCAN trajectory in VASP, 11 runs (64 atoms): 1,793 to 5,996 s each on 32 vCPUs (AMD EPYC, Intel Xeon).", "single points in VASP (r²SCAN, r²SCAN+rVV10, PBEsol, RPBE), 2 runs (63 to 64 atoms): 468 to 498 s each on 32 vCPUs (AMD EPYC).", "single points of a free atom or molecule in VASP, in several spin states (r²SCAN, r²SCAN+rVV10, PBEsol, RPBE) (1 atoms): 41 s on 16 vCPUs (AMD EPYC).", "r²SCAN single point in VASP, with Bader's charges by critic2 (64 atoms): 431 s on 32 vCPUs (AMD EPYC)."]}